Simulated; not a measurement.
{"material": "an amorphous solid of 50.0% C, 50.0% Si by atoms, at 2.86 g/cm³", "nominal_atomic_percent": {"C": 50.0, "Si": 50.0}, "how_its_cells_were_made": "Learned potentials (NEPs) cooled 6 melts of about 100 atoms (starting temperature 3700 to 3900 K) at 32 to 140 K/ps, at the stated density. Of several coolings of each, the amorphous one of lowest energy was annealed by the learned potential PET-MAD. The amorphous ones were 5 from the NEP fitted to PBEsol. VASP, in r²SCAN+rVV10 without spin, then relaxed each glass's atoms at 0 K. Springs hindered gas molecules from forming while it was hot. The density is an input. So fast a quench leaves far more dangling bonds than a real film has, and the composition may really crystallise or unmix.", "remarks": ["Some of these results are doubtful; see the notes after them."], "cell": "Number 3 of 5. One cell's values scatter about the glass's.", "atoms_in_the_cell": {"C": 50, "Si": 50}, "structure": {"method": "A learned potential's quench, last relaxed in r²SCAN+rVV10 by our DFT code.", "cubic_cell_side_angstrom": 10.519, "positions_angstrom": {"C": [[2.38, 4.17, 8.8], [1.82, 7.28, 7.68], [5.22, 3.51, 9.46], [0.9, 0.2, 7.02], [0.33, 8.98, 9.74], [7.66, 1.75, 0.16], [9.05, 2.6, 6.95], [3.54, 2.22, 6.84], [1.74, 6.18, 0.07], [6.56, 4.0, 2.02], [8.59, 10.41, 8.62], [6.35, 3.05, 5.21], [8.81, 4.37, 4.31], [5.94, 6.08, 4.45], [3.83, 6.55, 2.1], [6.14, 9.99, 10.43], [0.22, 1.85, 9.62], [2.15, 3.16, 1.34], [3.83, 9.5, 6.91], [8.2, 4.17, 9.77], [7.93, 8.39, 4.07], [6.57, 8.37, 6.8], [3.6, 4.13, 4.34], [8.7, 9.31, 1.28], [2.32, 10.13, 4.31], [4.99, 8.93, 4.11], [10.35, 6.77, 5.21], [7.35, 0.15, 5.82], [9.84, 6.27, 0.92], [6.08, 1.12, 7.82], [6.87, 0.69, 2.94], [9.89, 3.39, 1.59], [4.67, 6.16, 7.51], [7.75, 5.54, 6.87], [0.73, 2.33, 4.26], [4.46, 1.8, 3.48], [4.22, 8.1, 9.78], [8.98, 6.22, 2.19], [1.18, 4.47, 6.02], [2.87, 7.05, 4.9], [7.6, 7.34, 9.42], [9.9, 10.13, 4.17], [6.26, 7.45, 1.65], [3.97, 9.81, 1.76], [0.91, 0.43, 1.67], [9.53, 8.44, 6.88], [10.0, 5.64, 8.35], [2.8, 0.66, 9.53], [1.22, 8.27, 2.24], [1.11, 5.26, 3.09]], "Si": [[6.37, 7.93, 4.9], [4.84, 2.33, 8.24], [10.29, 9.63, 2.37], [8.46, 4.34, 2.44], [0.68, 7.58, 0.58], [0.59, 8.81, 7.81], [7.28, 1.87, 6.41], [7.35, 0.21, 1.22], [2.06, 2.59, 9.99], [0.66, 2.2, 2.31], [5.64, 5.82, 2.51], [9.97, 3.31, 5.36], [9.26, 2.72, 10.51], [5.68, 10.03, 6.78], [9.99, 5.79, 3.75], [3.38, 8.94, 5.1], [6.69, 3.39, 0.09], [6.58, 6.78, 7.73], [0.89, 0.45, 4.99], [3.49, 3.12, 2.67], [5.02, 0.07, 3.15], [2.29, 3.56, 7.13], [4.45, 2.68, 5.15], [8.08, 9.44, 7.12], [10.01, 1.18, 8.0], [7.96, 7.81, 2.29], [8.71, 4.27, 7.97], [3.54, 6.55, 0.19], [1.0, 0.21, 10.31], [8.96, 9.03, 9.88], [2.21, 6.77, 3.09], [6.28, 2.48, 3.31], [2.72, 0.44, 7.55], [2.25, 9.86, 2.51], [7.98, 10.28, 4.17], [4.2, 9.95, 10.44], [9.36, 6.58, 6.85], [7.18, 4.81, 5.23], [9.6, 8.45, 5.0], [1.28, 5.79, 8.85], [7.07, 0.64, 9.29], [8.83, 5.95, 9.89], [3.68, 7.79, 7.95], [4.17, 4.97, 9.05], [4.25, 5.81, 5.25], [1.48, 6.46, 5.99], [0.79, 4.89, 1.27], [6.14, 8.08, 10.38], [1.73, 4.0, 4.35], [4.7, 8.19, 2.39]]}}, "density": {"method": "It's an input.", "g_per_cm3": 2.86}, "pressure": {"method": "The static pressure at that density, in r²SCAN+rVV10 by our DFT code.", "known_error": "It was within 1.5 GPa of VASP's in 19 films. It depends on the quench, and isn't a prediction of a deposited film's stress.", "gpa": -8.4}, "thermal_conductivity": {"method": "Calculated by the harmonic theory of Allen and Feldman, in r²SCAN+rVV10 without spin, by our plane-wave PAW DFT code. That relaxed the cell's atoms again at its volume, to 0.003 eV/Å, and found its force constants by perturbation theory, at 500 eV and the k-point (¼, ¼, ¼). They were interpolated to 4×4×4 wavevectors, with the long-ranged forces of the Born charges. A mode's diffusivity sums its couplings to the others by the heat flux, and we gave that sum's delta function a Gaussian's standard deviation of 1.8 meV, which is four spacings of the lower half of the modes. The modes have Bose–Einstein statistics, and the structure is frozen at every temperature. Anharmonicity, the long free paths of sound waves, any electrons' heat and a film's interfaces are left out.", "known_error": "It failed its check, and can read far too low. For 17 films of silicon nitride, silicon and carbon at room temperature, it gave a median 0.7 of the measured value, and 0.4 to 1.0 for eight in ten. It told them apart no better than one constant does. Hydrogenated silicon came out at a third of the measured value, and a bulk diamond-like carbon at under a tenth. Three carbon films read 0.8 to 1.5 at room temperature, and 0.4 to 0.9 at 100 K.", "cautions": ["Some of these results are doubtful; see the notes after them."], "at_300_k_w_per_m_k": 1.62, "along_x_y_and_z_at_300_k_w_per_m_k": [1.64, 1.52, 1.69], "by_temperature_w_per_m_k": {"100 K": 0.616, "150 K": 1.01, "200 K": 1.29, "250 K": 1.48, "300 K": 1.62, "400 K": 1.79, "500 K": 1.88, "600 K": 1.94}, "notes_on_the_results": {"cautions": ["In this cell, halving or doubling the Gaussian changes the value at 300 K by 15%.", "In this cell, halving or doubling the Gaussian changes the value at 100 K by 31%."]}}, "dielectric_response": {"method": "Perturbation theory in r²SCAN+rVV10 by our DFT code, on a shifted 2×2×2 mesh, with the ions' part from the harmonic modes at Γ. One soft mode can dominate that part in a cell.", "known_error": "These weren't checked against measurements, and defect levels in a quenched cell's gap can inflate them. In 16 cells the electronic constant was a median 7% above that of a method in VASP, and the static one 11%.", "electronic_dielectric_constant": 8.05, "static_dielectric_constant": 12.6, "mean_born_charges_e": {"C": -2.72, "Si": 2.72}}, "notes_on_the_results": {"remarks": ["1 of the 6 melts ended with crystallites or stacked layers, and is left out."]}, "run_times": ["r²SCAN+rVV10 relaxation, perturbation theory with a field and Allen–Feldman sums in our DFT code (100 atoms): 595 s on 16 vCPUs (AMD EPYC)."]}